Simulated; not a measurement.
{"formula": "BaGaSb", "space_group": "P3m1", "property": "band gap", "method": {"name": "HSE06, without phonons or spin–orbit coupling, but for the values that name the coupling", "program": "dft"}, "notes": ["HSE06's band edges were sought on its k-mesh, at points where the ground state's bands lie at or near their edges, and where its own levels pointed to a narrower gap. So a place that symmetry doesn't fix is usually taken from those bands, and is only rough.", "The change that spin–orbit coupling makes to the gap is from HSE06 made self-consistent with it.", "In our tests on 16 gaps under 4 eV, HSE06 with the coupling was 0.2 eV narrower than measured on average, and it can be 1 eV narrower in an ionic crystal.", "Coordinates of k are in the reciprocal axes of the conventional cell."], "values": {"band_gap_eV": 0.39, "gap_type": "indirect", "valence_top_at": "near k = (0.11, 0.01, 0.35)", "conduction_bottom_at": "Γ", "least_direct_gap_eV": 0.86, "least_direct_gap_at": "near k = (0.06, 0.05, 0.47)", "band_gap_with_spin_orbit_eV": 0.29, "least_direct_gap_with_spin_orbit_eV": 0.71}, "structure": {"cell": {"a": 4.557, "c": 5.302}, "sites": [["Ba", "1a", 0, 0, 0], ["Ga", "1b", "1/3", "2/3", 0.3628], ["Sb", "1c", "2/3", "1/3", 0.5585]], "relaxed_in": "r²SCAN+rVV10", "starting_structure": "a calculated one from the Alexandria database"}, "ground_state": {"method": "r²SCAN+rVV10", "program": "dft", "energy_above_hull_meV_per_atom": 60, "band_gap_eV": 0.28, "band_gap_with_spin_orbit_eV": 0.21, "magnetic_order": "none"}, "notes_on_the_results": {"on_the_method": {"known_error": "In our tests on 27 semiconductors to which it gave under 1 eV, HSE06 missed the measured gap by 0.2 eV on average."}}, "run_times": {"this_property": ["HSE06 single point with band energies, 5 runs (3 atoms): from 11 s (4×4×4 k-mesh, bands at 2 k-points) to 21 s (144 k-points, bands at 7 k-points) on 16 vCPUs (AMD EPYC), summing to 89 s.", "HSE06+SOC single point with band energies (3 atoms, 4×4×4 k-mesh, bands at 2 k-points): 45 s on 16 vCPUs (AMD EPYC).", "Together these used 36 vCPU-minutes."]}}